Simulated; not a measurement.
{"film": "amorphous In–Ga–Zn oxide (In:Ga:Zn = 5:1:3)", "defect": "one Cl in place of an O", "series": "Cl atoms in place of O in amorphous In–Ga–Zn oxide (In:Ga:Zn = 5:1:3), from site to site", "method": "Plane-wave PAW DFT in our DFT code, at the one k-point (¼, ¼, ¼) and at the film's own fixed lattice. r²SCAN found the structures, with the middle of a smooth cutoff at 330 eV in the searches and then at 540 eV. HSE06, DD-PBE0 and HISS are single points at those structures, at 510 eV. DD-PBE0 has 1/ε∞ = 0.255 of exact exchange, by the film's calculated ε∞, and HISS is a double range-separated hybrid. An even number of electrons was relaxed without spin, and then tested for a lower magnetic state in r²SCAN, but not in the hybrids. \"HSE06, relaxed\" is no single point, but has each structure converged again in HSE06. At each charge DFT relaxed starting structures about the site. Where a first round of those gave a form of the wanted sort, with an even number of electrons, a learned potential proposed more. The lowest form of that sort was taken, which needn't be the lowest in the cell. Where hops were searched, it then settled, step by step, into any lower minimum that it reaches with its charge kept, either over less than 0.2 eV or, if that minimum is no hop away, by a way no higher than its lowest hop. The film wasn't annealed about it. At +1 it's the ion Cl⁻ at the chosen O's site, or within 2.5 Å of it. At −1, r²SCAN searched for a form that traps two further electrons on metals, of which one lies within 4.2 Å of that site or of the ion. Where there is none, or the level (+1/−1) lies over the conduction edge, it's a shallow donor as far as this search shows, and any such trap is at most metastable. Its starts had the ion at or beside its site, so that form and level are for an ion that has had no time to diffuse away. Parting into a neutral vacancy and a distant ion is often lower, and is estimated apart, where both were calculated. That adds the vacancy's formation energy to that of the added ion that is its cell's lowest in r²SCAN, with no interaction or barrier. Charge 0 wasn't searched, since all three traps of one electron that we tested gave it to the band in a larger cell. A formation energy has the Fermi level at the same method's conduction edge, counts Cl from ½Cl₂ and O from ½O₂ at rest, and has Kumagai and Oba's correction for a charge's images. A level (q/q′) is the Fermi level at which those charges' lowest forms tie. Unless they say otherwise, levels are counted from the same method's conduction edge in the perfect cell, with its atoms at rest, so a positive one is in the band. The valence edge is that cell's highest filled level, and a level under it means that the holes would rather be in the band. Two charges' forms may lie at different places, and what is calculated from both then includes the energy of that move. The edges are from a 2×2×2 mesh through Γ. Electrons that spread over more than a quarter of the atoms are the band's, and give no value. Atoms' charges and spins, lengths and harmonic wavenumbers are r²SCAN's, the last with all but the defect's own atoms held. A free energy adds the ideal gases, those atoms' modes and an O₂'s spin states, less the chosen O's three modes for each O of the film that those atoms include or replace, and no other change in the film's vibrations or edges. To see whether the glass itself had relaxed, each of r²SCAN's forms was undone and relaxed, which can miss a gain. A form one hop away wasn't, and may include one. It's the end of a hop that was recorded, and others may end lower. In, Ga and Zn count as bonded to O, F or N within 2.65, 2.35 and 2.5 Å, and to Cl within 0.35 more. Two anions are bonded within 2.1 Å, or 2.3 with Cl. A metal's count of O leaves out an added O₂. Its bond to O is broken or made if it passes that length by 0.15 Å on both sides. Coordinates are in Å from the middle of the defect's anions, or from the O that has most of a lone hole, as are a form's distances to the chosen site and to other forms. The film's change leaves out any atom that is added or taken out, with its bonds.", "film's_making": "The film is modelled by 6 cubic, periodic and stoichiometric cells of 168 atoms, with no surface and no hydrogen of their own. A learned potential cooled each from a melt, at 10 K/ps from 1,900 to 700 K, at no pressure. 2 more of this film's cells were dropped for beginning to crystallise. r²SCAN relaxed the cells to zero pressure, though a cube keeps a shear stress of about 1 GPa, and aged them: it put a vacancy (neutral, and +2) or a proton at each O, or a hydride beside each metal atom, relaxed, undid that and relaxed again, and kept any form that was over 0.04 eV lower with no O–O or metal–metal bond. A wider search can still find lower ones. A sputtered or ALD film isn't made so, and its structure may differ.", "known_errors": "At 30 sites of ten such defects in three compositions, r²SCAN's search was repeated with up to twice the starts and other random shakes. Of their 55 forms, 51 kept their energy within 0.05 eV. The other four differed by 0.3 to 0.5 eV (20 to 35% of r²SCAN's mean gap), two each way, so a search can miss a lower form. The two that fell were among the five traps beside F or Cl, so the level (+1/−1) may well be too high, there by 0.15 eV. In cells four times as large, relaxed again in r²SCAN at the lower cutoff and with no new search, 55 formation energies moved by 0.13 eV, and 39 levels by 0.12 (root mean squares; both about 9% of that gap). Those of charged added O, of two holes and of two trapped electrons moved by up to 0.5. At the same structures, 16 r²SCAN levels differed in VASP by 0.04 eV, and 47 formation energies by 0.08 (root mean squares; 3 and 6% of that gap). At 15 sites this defect's formation energy at +1 was higher there, by 0.13 eV (9%) on average, for a reason that we haven't traced. From each method's conduction edge, 27 two-electron levels of added O, and of N, F or Cl in an O's place, lay on average 0.60 eV higher in r²SCAN than in the RPA with G₀W₀'s edge, and 0.42 higher in HSE06 (20 and 14% of G₀W₀'s gap). DD-PBE0's and HISS's differed from the RPA's by 2 and 4% of it (root mean squares).", "lab_check": "No energy or level of this defect in an amorphous film was compared with a measurement, so those and their trends with composition are unchecked. In crystals, the enthalpies of making ZnCl₂, GaCl₃ and InCl₃ from their metals' oxides and Cl₂, with O₂ given off, were compared with measured ones, at 298 K and with r²SCAN's harmonic modes. HSE06's were 0.06 eV off for each Cl (a root mean square; 25% of these small enthalpies), within our bar of 0.2 eV, r²SCAN's 28%, DD-PBE0's 24% and HISS's 9%. HSE06's changes between metals were off by 12% of the measured changes, within our bar of 50%. None has dispersion, which would lower these open crystals, so errors may cancel there. HSE06's gap of amorphous InGaZnO₄ is 21% under measured ones, and DD-PBE0's and HISS's are 8 to 9% over.", "cell": {"atoms": "In40 Ga8 Zn24 O96", "side_Å": 12.96, "film's_density_g/cm³": 6.31}, "site": "cell 3, site 164 (In3Ga), an O that was chosen at random, apart from its cell's others", "that_O_in_the_perfect_film": {"its_metals_(and_how_many_O_each_has)": "Ga at 1.88 Å (5 O), In at 2.16 Å (6 O), In at 2.18 Å (5 O), In at 2.23 Å (6 O)", "Bader_charge_e": -1.32, "electron's_potential_energy_over_the_mean_at_O_eV": 0.14, "atoms_within_3.5_Å_of_it_xyz": "O 0.00 0.00 0.00; Ga 0.92 0.66 -1.50; In 0.55 -1.52 1.43; In -1.19 1.14 1.42; In -1.66 -1.07 -1.03; O -0.57 0.07 -2.58; O -1.46 -0.88 2.13; O -2.68 0.58 -0.03; O 2.03 0.03 1.89; O -0.67 -2.72 0.02; O 2.45 1.47 -0.64; O 0.12 2.73 1.07; O 2.17 -0.84 -1.83; O 0.33 2.48 -2.10; O 2.22 -2.37 0.52; In 3.31 -0.43 0.11"}, "cell's_gap_eV": {"r²SCAN": 0.97, "HSE06": 2.04, "DD-PBE0": 2.78, "HISS": 2.94, "HSE06, relaxed": 2.08}, "calculated_static_permittivity_in_the_correction": 14.3, "charges": [{"charge": "+1", "starting_structures": "26", "it_is": "a chloride ion", "its_anions": [{"atom": "Cl", "its_metals_(and_how_many_O_each_has)": "Ga at 2.40 Å (5 O), In at 2.53 Å (5 O), In at 2.54 Å (5 O), In at 2.56 Å (5 O)", "Bader_charge_e": -0.64}], "from_the_chosen_site_Å": 0.3, "film's_change": {"furthest_move": "Ga by 0.75 Å", "move_over_0.5_Å": "1 Ga", "bonds_made": "1 Ga–O"}, "atoms_within_3.5_Å_xyz": "Cl 0.00 0.00 0.00; Ga 1.09 0.64 -2.04; In -1.92 -1.29 -1.03; In 0.40 -1.87 1.67; In -1.54 1.01 1.78; O 1.86 -0.23 1.97; O -0.62 -0.09 -2.65; O 2.36 1.38 -0.67; O -0.15 2.54 1.20; O -2.84 0.36 0.09; O -1.59 -1.11 2.23; O 2.09 -1.04 -1.81; O -0.87 -2.86 0.10; In 3.10 -0.64 0.17; O 0.14 2.39 -2.12; O 2.02 -2.60 0.58; In 2.00 2.57 0.95", "its_own_atoms'_wavenumbers_cm⁻¹": [325, 284, 241], "formation_energy_eV": {"r²SCAN": 2.4, "HSE06": 2.67, "DD-PBE0": 2.99, "HISS": 3.21, "HSE06, relaxed": 2.72}, "of_which_the_images'_correction_in_r²SCAN_eV": 0.09, "to_add_for_a_free_energy_eV": {"against": "1 bar of Cl₂ and 0.2 bar of O₂", "100 °C": -0.02}}, {"charge": "−1", "starting_structures": "47, of which 37 shared their charge with a band, or had no bond to hold it", "it_is": "a chloride ion, with two electrons trapped near it", "its_anions": [{"atom": "Cl", "its_metals_(and_how_many_O_each_has)": "In at 2.48 Å (4 O), In at 2.65 Å (5 O), In at 2.78 Å (3 O)", "Bader_charge_e": -0.64}], "trapped_electrons": {"of_the_highest_filled_level": "In with 3 O has 27% (and gains 0.86 e), Zn with 3 O has 14% (and gains 0.27 e)", "closest_of_those_metals": "In–Zn at 2.54 Å, against 2.99 in the perfect film"}, "from_the_chosen_site_Å": 0.39, "film's_change": {"furthest_move": "O by 2.11 Å", "move_over_0.5_Å": "4 O, 1 In, 1 Ga and 1 Zn", "bonds_broken": "7 In–O, 1 Ga–O and 1 Zn–O", "bonds_made": "4 In–O, 2 Ga–O and 1 Zn–O"}, "atoms_within_3.5_Å_xyz": "Cl 0.00 0.00 0.00; In -2.06 -1.25 -0.57; In -1.52 1.08 1.89; Ga 1.09 1.42 -2.07; In 0.32 -1.87 2.03; O -0.36 0.53 -2.73; O 2.25 -1.18 -1.39; O 2.10 0.64 1.93; O 2.24 1.84 -0.64; O -2.91 0.49 0.31; O -0.25 2.67 1.34; O -0.98 -2.84 0.43; In 3.04 -0.16 0.24; O -1.65 -1.01 2.40", "its_own_atoms'_wavenumbers_cm⁻¹": [299, 219, 187], "trapped_electrons'_Kohn–Sham_level_from_the_conduction_edge_eV": {"r²SCAN": -0.27, "HSE06": -0.85, "DD-PBE0": -1.53, "HISS": -1.36, "HSE06, relaxed": -0.95}, "formation_energy_eV": {"r²SCAN": 4.71, "HSE06": 4.53, "DD-PBE0": 4.2, "HISS": 4.32, "HSE06, relaxed": 4.49}, "of_which_the_images'_correction_in_r²SCAN_eV": 0.06, "to_add_for_a_free_energy_eV": {"against": "1 bar of Cl₂ and 0.2 bar of O₂"}}], "between_the_charges'_forms_in_r²SCAN_Å": {"+1 and −1": 0.3}, "levels_from_the_conduction_edge_eV": {"(+1/−1)": {"r²SCAN": 1.15, "HSE06": 0.93, "DD-PBE0": 0.61, "HISS": 0.56, "HSE06, relaxed": 0.88}}, "stablest_of_these_charges_at_the_conduction_edge,_before_any_hop": {"r²SCAN": "+1", "HSE06": "+1", "DD-PBE0": "+1", "HISS": "+1", "HSE06, relaxed": "+1"}, "those_methods_agree_on_it": true, "formation_energy_of_this_site's_bare_vacancy,_before_any_settling_elsewhere,_by_charge_eV": {"+2": {"r²SCAN": 2.3, "HSE06": 2.48, "DD-PBE0": 3.14, "HISS": 3.6, "HSE06, relaxed": 2.56}, "0": {"r²SCAN": 3.6, "HSE06": 3.36, "DD-PBE0": 3.39, "HISS": 3.84, "HSE06, relaxed": 3.36}}, "energy_of_filling_it_from_½Cl₂,_with_electrons_at_the_conduction_edge_eV": {"from charge 0 to +1": {"r²SCAN": -1.19, "HSE06": -0.68, "DD-PBE0": -0.4, "HISS": -0.63, "HSE06, relaxed": -0.63}, "from charge +2 to +1": {"r²SCAN": 0.1, "HSE06": 0.2, "DD-PBE0": -0.15, "HISS": -0.39, "HSE06, relaxed": 0.16}}, "if_it_parts_into_that_vacancy_and_a_distant_ion": {"added_ions_compared_in_this_cell": 1, "formation_energy_of_the_lowest_at_−1_eV": {"r²SCAN": 0.1, "HSE06": 0.23, "DD-PBE0": -0.12, "HISS": -0.38, "HSE06, relaxed": 0.2}, "its_sum_with_the_neutral_vacancy's_eV": {"r²SCAN": 3.69, "HSE06": 3.59, "DD-PBE0": 3.27, "HISS": 3.47, "HSE06, relaxed": 3.56}, "that_sum_over_the_searched_form_at_−1_eV": {"r²SCAN": -1.02, "HSE06": -0.94, "DD-PBE0": -0.93, "HISS": -0.86, "HSE06, relaxed": -0.93}, "level_(+1/−1)_with_that_sum,_from_the_conduction_edge_eV": {"r²SCAN": 0.65, "HSE06": 0.46, "DD-PBE0": 0.14, "HISS": 0.13, "HSE06, relaxed": 0.42}, "note": "The bare vacancy is shallow in r²SCAN, so the band may take its electrons."}, "notes": ["At charge −1, in r²SCAN, the highest filled level lies over the conduction edge or within 0.3 eV of it, so in a larger cell the band may take its electrons.", "In r²SCAN, HSE06, DD-PBE0, HISS and relaxed HSE06 it's a shallow donor here, unless the ion can leave its site behind, and this form at −1 is at most metastable."], "note_on_the_runs": "A run of rough relaxations has up to four, with the time of all and the steps of the longest.", "run_times": ["rough r²SCAN relaxations of a search, in our DFT code, 30 runs (168 atoms): 90 to 1,295 s each on 4 vCPUs (AMD EPYC, Intel Xeon).", "relaxations with a learned potential, and not DFT (168 atoms): 7 s on one shared H100.", "r²SCAN relaxation and single point, in our DFT code, 3 runs (168 atoms): 259 to 387 s each on 8 vCPUs (AMD EPYC, Intel Xeon).", "single points in HSE06, DD-PBE0, HISS, with the search for lower states, in our DFT code, 2 runs (168 atoms): 54 to 73 s each on one H100.", "HSE06 relaxation and single point, in our DFT code, 2 runs (168 atoms): 24 to 25 s each on one H100.", "r²SCAN force constants by finite differences, in our DFT code, 3 runs (168 atoms): 230 to 336 s each on 8 vCPUs (AMD EPYC, Intel Xeon).", "the molecule Cl₂ in each method, with its modes, in our DFT code (2 atoms): 215 s on 8 vCPUs (AMD EPYC 9755).", "the molecule O₂ in each method, in our DFT code (2 atoms): 43 s on one H200.", "rough r²SCAN relaxations of a search, in our DFT code (168 atoms): 79 s on 8 vCPUs (AMD EPYC).", "single points in HSE06, DD-PBE0, HISS, with the search for lower states, in our DFT code (168 atoms): 52 s on one H200.", "HSE06 relaxation and single point, in our DFT code (168 atoms): 21 s on one H200.", "single points in r²SCAN, HSE06, DD-PBE0, HISS, with the search for lower states, in our DFT code (168 atoms): 120 s on one H200.", "single points in HSE06, with the search for lower states, in our DFT code (168 atoms): 35 s on one H200."]}